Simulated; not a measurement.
{"formula": "Cu(C3H4O3N)2·2H2O", "space_group": "P-1", "property": "band gap", "method": {"name": "HSE06, without phonons or spin–orbit coupling", "program": "dft", "known_error": "In our tests on nine magnetic oxides of copper, HSE06's gap was always wider than the measured one, by 1.4 eV on average."}, "notes": ["The least direct gap is taken within one spin.", "HSE06's band edges were sought on its k-mesh, at points where the ground state's bands lie at or near their edges, and where its own levels pointed to a narrower gap. So a place that symmetry doesn't fix is usually taken from those bands, and is only rough.", "Excitations within a partly filled d shell can absorb light far below this gap.", "Coordinates of k are in the reciprocal axes of the conventional cell.", "The remaining notes are on the crystal's structure and ground state.", "Another structure of this formula may hold other molecules, as an isomer does, and then isn't a form of the same compound.", "r²SCAN binds monovalent Cu in oxides too weakly against divalent Cu and the metal, by about 0.1 eV for each Cu atom in our test against measurement. So it makes Cu₂O unstable against CuO and Cu, though the real one is stable.", "r²SCAN+rVV10 can choose the wrong magnetic order, or give one to a crystal that really has none."], "caution": "The crystal's structure or ground state is in some doubt; see the notes after the results.", "values": {"band_gap_eV": 4.16, "gap_type": "between opposite spins", "valence_top_at": "zone-boundary point k = (0.5, 0, 0)", "conduction_bottom_at": "near k = (0.11, 0.17, 0.24)", "least_direct_gap_eV": 4.3, "least_direct_gap_at": "zone-boundary point k = (0.5, 0.5, 0.5)", "sizes_of_the_largest_moments_within_atomic_spheres_μB": {"Cu": 0.76}}, "structure": {"cell": {"a": 4.744, "b": 6.314, "c": 8.708, "alpha": 86.96, "beta": 89.33, "gamma": 72.67}, "sites": [["N", "2i", 0.1855, 0.9449, 0.7872], ["H", "2i", -0.0036, 0.7797, 0.483], ["H", "2i", 0.2661, 0.5476, 0.559], ["H", "2i", 0.3483, 0.6058, 0.163], ["H", "2i", 0.3612, 0.7969, 0.5117], ["H", "2i", 0.4327, 0.1394, 0.7779], ["H", "2i", 0.4266, 0.3127, 0.955], ["Cu", "1a", 0, 0, 0], ["C", "2i", 0.0898, 0.3054, 0.1926], ["C", "2i", 0.1068, 0.7983, 0.7153], ["C", "2i", 0.191, 0.7285, 0.5579], ["O", "2i", 0.1503, 0.2405, 0.0552], ["O", "2i", 0.1815, 0.4459, 0.2517], ["O", "2i", 0.3596, 0.0457, 0.7061], ["O", "2i", 0.4157, 0.7324, 0.1211]], "relaxed_in": "r²SCAN+rVV10", "starting_structure": "a measured one from the Crystallography Open Database"}, "ground_state": {"method": "r²SCAN+rVV10", "program": "dft", "energy_above_hull_meV_per_atom": 250, "band_gap_eV": 1.6, "magnetic_order": "ferromagnetic", "kind_of_order_is_decided_in_this_method": false}, "notes_on_the_results": {"notes": ["The valence top is in the majority spin, and the conduction bottom in the other.", "The remaining notes are on the crystal's structure and ground state.", "Its volume ends 6% smaller than in the measured structure from which it began. The calculation leaves out thermal and zero-point expansion.", "Another structure of this formula, a measured one (COD 7203404) in space group Fdd2, lies 168 meV per atom below the crystal.", "The magnetic order is undecided, since the lowest states are too close to rank with confidence.", "The gap depends on the order: in r²SCAN+rVV10 and on the same k-points, another state, with opposed spins and no net moment, has a gap that is 0.08 eV wider."]}, "run_times": {"this_property": ["HSE06 single point with band energies (29 atoms, 32 k-points, bands at 6 k-points, spin-polarised): 44 s on 16 vCPUs (AMD EPYC)."]}}